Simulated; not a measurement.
{"formula": "Sc4MgRu3", "space_group": "P4/mmm", "property": "optical response and colour of a metal", "method": {"name": "r²SCAN", "program": "dft", "known_error": "In our tests on 21 metals, its reflectance near 633 nm missed the measured one by 4 percentage points in the median, but by 19 to 28 in copper, TiN and AuAl₂, and in an earlier test by 38 in VN."}, "notes": ["The spectrum is that of independent particles, without local fields or spin–orbit coupling. The free electrons' damping isn't calculated, but taken as 0.1 eV. The transitions between bands are smeared by 0.1 eV, and their lifetimes, which would smooth peaks and dips, are left out.", "A reflectance is a flat surface's at normal incidence, and the colour is that of its mirror reflection in daylight. They and ε are means over polarisations. The film is free-standing and has that mean ε, and the sunlight is AM1.5G. The sphere is far smaller than the wavelength, and a value for a range is a mean over photon energy. The dip is the lowest clear local minimum from 390 to 750 nm, and its place is only rough.", "The lowest plasmon is taken as the first energy at which ε₁ rises through zero with an ε₂ under 2, or under 5 if that zero is sharp. The strongest peak of energy loss can lie far higher. Over 8 eV ε₁ often grazes zero, so the plasmon can be many eV wide, and another zero could have counted. Its energy hasn't been tested against measurement."], "caution": "The crystal's structure or ground state is in some doubt; see the notes after the results.", "structure": {"cell": {"a": 4.581, "c": 6.672}, "sites": [["Sc", "4i", 0, 0.5, 0.2701], ["Mg", "1a", 0, 0, 0], ["Ru", "1b", 0, 0, 0.5], ["Ru", "1c", 0.5, 0.5, 0], ["Ru", "1d", 0.5, 0.5, 0.5]], "relaxed_in": "r²SCAN", "starting_structure": "a calculated one from the Alexandria database"}, "values": {"unscreened_plasma_energy_of_free_electrons_eV": 3.8, "least_unscreened_plasma_energy_over_polarisations_eV": 3.34, "polarisation_of_plasmon_and_onset": "along c", "lowest_plasmon_eV": 12.78, "interband_onset_eV": null, "reflectance_percent": {"450 nm": 41, "550 nm": 49, "633 nm": 54, "650 nm": 55}, "permittivity_at_633_nm": {"ε1": -0.93, "ε2": 20}, "dip_in_reflectance": {"wavelength_nm": 450, "reflectance_percent": 41}, "interband_ε2": {"0.5 eV": 79, "0.75 eV": 34, "1 eV": 24, "1.25 eV": 19, "1.5 eV": 26, "2 eV": 19, "3 eV": 14, "5 eV": 10}, "plasmonic_quality_−ε1/ε2_at_633_nm": 0.05, "colour_CIELAB": {"L*": 76, "a*": 1, "b*": 9, "C*": 9}, "sunlight_absorbed_by_an_opaque_piece_percent": 44, "daylight_through_a_10_nm_film_percent": 27, "width_of_hyperbolic_range_eV": 0.0, "absorption_of_a_small_sphere_in_water_um2_per_um3": {"400 to 700 nm": 15, "700 to 1350 nm": 6.0}, "mean_interband_ε2_from_800_to_2500_nm": 31}, "ground_state": {"method": "r²SCAN", "program": "dft", "energy_above_hull_meV_per_atom": 37, "magnetic_order": "none"}, "notes_on_the_results": {"notes": ["The free electrons' plasma energy is 3.80 eV (3.3 across c and 4.6 along c). The plasmon is given for light polarised along c, where the crystal conducts best. That polarisation's ε₁ first rises through zero at 1.18 eV, but with an ε₂ of 16 that is too damped to count as a plasmon. The lowest zero that is sharp, or has little loss, is the plasmon at 12.78 eV.", "Up to 8 eV, the mean ε₂ of the transitions between bands has local peaks of 26 at 1.5 eV and 18 at 3.5 eV. For light polarised along c, the ε₂ of the transitions between bands is already over 1 at 0.3 eV, the lowest energy that is looked at, so no onset is given. A clear window, in which it stays under 1 just above the plasmon, is looked for only where the plasmon lies under 5 eV.", "At 633 nm, depending on the polarisation, it reflects 55% across c and 52% along c, a contrast of 3 points.", "Between 0.5 and 5 eV, a small sphere of it in water absorbs with its most prominent peak at 2.60 eV, where its cross-section for each volume is 19 μm² per μm³ and ε is 1.4 + 12i for the polarisation that absorbs most. By 5 eV that cross-section has risen further, to 49. The sphere's plasmon needs ε₁ near −3.5 and a small ε₂.", "From 1.48 eV to 1.89 eV, ε₁ is negative for one polarisation and positive for another, and that is the widest of several such stretches. But to count as hyperbolic it has to be larger in size than ε₂ in both, and no such range is 0.05 eV wide. Within that stretch it comes nearest at 1.54 eV, where ε is 2.9 + 25i across c and −3.4 + 27i along c.", "The remaining notes are on the crystal's structure and ground state.", "The crystal lies 37 meV per atom above another structure of this formula, one built by analogy with a form of Sc₄MgCd₃, in space group P4/mmm too but with its atoms arranged differently."]}, "run_times": {"this_property": ["r²SCAN single point with independent-particle optics (8 atoms, 490 k-points, 245-point k-mesh for the optics, 129 bands, k·p interpolation between the k-points): 51 s on 4 vCPUs (Intel Xeon)."]}}